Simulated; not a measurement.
{"film": "amorphous In–Ga–Zn oxide (In:Ga:Zn = 4:2:3)", "defect": "an oxygen vacancy", "series": "Oxygen vacancies in amorphous In–Ga–Zn oxide (In:Ga:Zn = 4:2:3), from site to site", "method": "Plane-wave PAW DFT in our DFT code, at the one k-point (¼, ¼, ¼) and at the film's own fixed lattice. r²SCAN found the structures, with the middle of a smooth cutoff at 330 eV in the searches and then at 540 eV. HSE06, DD-PBE0 and HISS are single points at those structures, at 510 eV. DD-PBE0 has 1/ε∞ = 0.267 of exact exchange, by the film's calculated ε∞, and HISS is a double range-separated hybrid. An even number of electrons was relaxed without spin, and then tested for a lower magnetic state in r²SCAN, but in the hybrids only at saddles with a narrow gap. \"HSE06, relaxed\" is no single point, but has each structure converged again in HSE06. At each charge DFT relaxed starting structures about the site, and for a full shell that stayed there a learned potential proposed more. The lowest form at the site was taken, which needn't be the lowest in the cell. Where hops were searched, it then settled, step by step, into any lower minimum that it reaches with its electrons kept, either over less than 0.2 eV or, if that minimum is no hop away, by a way no higher than its lowest hop. Values are for the settled form unless they say otherwise. A vacancy lies at that O site of the perfect film which is left over when all O are matched to those by the least movement, so it can move while trapped electrons stay on some of the same metals. An ionised one often settles at another site, and its main level then includes that move. Annealing, which wasn't done, would let an ionised one find lower sites and the glass close up further about it, and so raise its levels. A formation energy has the Fermi level at the conduction edge, counts O from ½O₂ and H from ½H₂ at rest, and has Kumagai and Oba's correction for a charge's images. A level (q/q′) is the Fermi level at which those charges tie. Levels are counted from the same method's conduction edge in the perfect cell, with its atoms at rest, so a negative one is in the gap and a positive one in the band. That edge is at Γ, from a 2×2×2 mesh. Electrons that spread over more than a quarter of the atoms are the band's, and give no value. Atoms' shares and charges, lengths and harmonic wavenumbers are r²SCAN's. A free energy adds the ideal gas and three modes for each atom that comes or goes, and no other change in the film's vibrations or edges. To see whether the glass itself had relaxed, each full shell's form was undone, with any missing O put back in the best of up to 25 holes. A form one hop away wasn't, and may include such a gain. It's the end of one of the lowest few hops, and others may end lower. In, Ga and Zn count as bonded to O within 2.65, 2.35 and 2.5 Å, and to H within 2.45, 2.2 and 2.25. A bond to O is broken or made if it passes that by 0.15 Å on both sides. Coordinates are in Å from the O, the vacant site, the H or the middle of two H.", "film's_making": "The film is modelled by 6 cubic, periodic and stoichiometric cells of 168 atoms, with no surface and no hydrogen of their own. A learned potential cooled each from a melt, at 10 K/ps from 1,900 to 700 K, at no pressure. 2 more of this film's cells were dropped for beginning to crystallise. r²SCAN relaxed the cells to zero pressure, though a cube keeps a shear stress of about 1 GPa, and aged them: it put a vacancy (neutral, and +2) or a proton at each O, or a hydride beside each metal atom, relaxed, undid that and relaxed again, and kept any form that was over 0.04 eV lower with no O–O or metal–metal bond. A wider search can still find lower ones. A sputtered or ALD film isn't made so, and its structure may differ.", "known_errors": "At 34 sites r²SCAN's search was repeated with twice the effort and another seed. Of their 60 forms, 49 kept their energy within 0.05 eV. Seven came out lower, by up to 0.4 eV (about 30% of r²SCAN's gap), and four higher, by up to 0.75. Forms in five compositions were relaxed again in cells eight times as large, in r²SCAN at the lower cutoff and with no new search. Some bare vacancies then gave their electrons to the band, and fell by 0.4 to 1.5 eV (30% of r²SCAN's gap or more), so the small cell can hold forms that a film wouldn't. They were all three neutral ones whose filled level lay within 0.3 eV of the conduction edge, three of 13 from there to 0.7, and seven of nine at +1 within 0.6, but none of 13 deeper forms. With electrons kept at the defect, 39 levels moved by 0.05 eV (root mean square; 4% of that gap), and 81 formation energies by 0.06, but 20 others, in which more than five atoms move over 0.5 Å, by 0.18 (15%). At the same structures, 16 r²SCAN levels differed in VASP by 0.04 eV, and 40 formation energies by 0.07 (root mean squares; 3 and 5% of the gap). From each method's conduction edge, 29 levels lay on average 0.57 eV higher in r²SCAN than in the RPA with G₀W₀'s edge, and 0.40 higher in HSE06 (19 and 14% of G₀W₀'s gap). DD-PBE0's and HISS's differed from the RPA's by 2 and 5% of it (root mean squares), though their gaps are 17% wider. Where the ionised vacancy barely stays at its site, how far it settles depends on the search. ", "lab_check": "We found no measured thermodynamic level or formation energy of this defect in an amorphous film, so those and their trends with composition are unchecked. In crystalline ZnO, each method makes the vacancy deep, with no stable +1 charge, as is observed. Its filled level's depth there was 32% (1.0 eV) less than its absorption peak's energy in HSE06, which misses our bar of 0.8 eV, and 9 to 11% less in DD-PBE0 and HISS. With no bar set, 53 neutral vacancies' filled levels in amorphous InGaZnO₄ were compared with the mean optical depths of states in two sorts of transistor, which were put down to vacancies only by comparison with DFT. On average HSE06's were 17 and 31% too shallow, DD-PBE0's 36 and 13% too deep, and HISS's within 15%. HSE06's gap of amorphous InGaZnO₄ is 21% under measured ones, and DD-PBE0's and HISS's are 8 to 9% over.", "cell": {"atoms": "In32 Ga16 Zn24 O96", "side_Å": 12.91, "film's_density_g/cm³": 6.04}, "site": "cell 5, site 72 (In3), an O that was chosen at random, apart from its cell's others", "that_O_in_the_perfect_film": {"its_metals_(and_how_many_O_each_has)": "In at 2.07 Å (5 O), In at 2.10 Å (6 O), In at 2.17 Å (6 O)", "Bader_charge_e": -1.3, "electron's_potential_energy_over_the_mean_at_O_eV": 0.39, "atoms_within_3.5_Å_xyz": "O 0.00 0.00 0.00; In -0.66 -1.39 1.39; In 2.07 -0.05 -0.38; In -0.57 2.06 -0.35; O 1.67 2.09 -0.75; O -1.81 -2.15 -0.17; Zn -2.30 -0.69 -1.47; O -2.13 1.20 -1.53; O -0.62 0.26 2.87; O 1.81 0.04 -2.57; O 2.71 0.77 1.52; O 1.13 -1.91 2.35; O 0.04 2.85 1.54; In 1.18 1.51 2.69; Zn -0.60 -2.93 -1.56; O -1.07 -1.48 -2.84"}, "cell's_gap_eV": {"r²SCAN": 1.12, "HSE06": 2.2, "DD-PBE0": 3.06, "HISS": 3.15, "HSE06, relaxed": 2.27}, "calculated_static_permittivity_in_the_correction": 13.1, "charges": [{"charge": "+2", "starting_structures": "28, of which 3 went to another place or bonding", "has_settled_at_another_O_site": {"its_metals_(and_how_many_O_each_has)": "In at 2.09 Å (5 O), In at 2.21 Å (6 O), In at 2.27 Å (6 O), In at 2.28 Å (6 O)", "Bader_charge_e": -1.3, "electron's_potential_energy_over_the_mean_at_O_eV": 0.69}, "from_the_chosen_site_Å": 2.78, "film's_change": {"furthest_move": "O by 2.59 Å", "move_over_0.5_Å": "2 O and 1 In", "bonds_broken": "3 In–O and 1 Zn–O", "bonds_made": "3 In–O and 1 Zn–O"}, "atoms_within_3.5_Å_xyz": "In 0.48 -2.17 0.39; In -2.43 -0.03 0.35; O 0.96 -1.00 2.07; O -1.84 1.22 -1.20; In 2.33 0.29 1.05; O 0.11 -1.98 -1.67; O -1.58 -1.91 0.78; O -1.58 0.84 2.15; O 1.33 2.01 1.65; O 2.54 -1.44 -0.26; O 0.82 1.57 -2.49; Zn -0.31 2.97 1.20; In -0.96 0.88 -3.12; In -0.53 -0.51 3.40", "formation_energy_eV": {"r²SCAN": 1.82, "HSE06": 1.89, "DD-PBE0": 2.65, "HISS": 2.87, "HSE06, relaxed": 1.95}, "of_which_the_images'_correction_in_r²SCAN_eV": 0.41, "formation_energy_at_the_chosen_site,_before_it_settles_eV": {"r²SCAN": 2.53, "HSE06": 2.63, "DD-PBE0": 3.37, "HISS": 3.54, "HSE06, relaxed": 2.67}}, {"charge": "+1", "starting_structures": "3, of which 2 gave electrons to the conduction band", "trapped_electrons": {"of_the_highest_filled_level": "In with 4 O has 19% (and gains 0.33 e), In with 5 O has 14% (and gains 0.23 e)", "closest_of_those_metals": "In–In at 3.48 Å, against 3.51 in the perfect film"}, "film's_change": {"furthest_move": "O by 0.50 Å", "bonds_made": "1 Ga–O"}, "trapped_electrons'_Kohn–Sham_level_eV": {"r²SCAN": -0.36, "HSE06": -0.8, "DD-PBE0": -1.56, "HISS": -1.25, "HSE06, relaxed": -0.81}, "formation_energy_eV": {"r²SCAN": 3.32, "HSE06": 3.28, "DD-PBE0": 3.69, "HISS": 3.99, "HSE06, relaxed": 3.31}, "of_which_the_images'_correction_in_r²SCAN_eV": 0.11}, {"charge": "0", "starting_structures": "31, of which 7 gave electrons to the conduction band", "trapped_electrons": {"of_the_highest_filled_level": "In with 3 O has 23% (and gains 0.78 e), In with 5 O has 12% (and gains 0.34 e)", "closest_of_those_metals": "In–In at 2.81 Å, against 3.51 in the perfect film"}, "film's_change": {"furthest_move": "In by 0.68 Å", "move_over_0.5_Å": "1 In", "bonds_broken": "1 In–O", "bonds_made": "1 Ga–O"}, "atoms_within_3.5_Å_xyz": "In -0.18 -1.09 0.99; In 2.05 -0.09 -0.40; In -0.66 2.35 -0.35; O 1.42 2.00 -0.74; O -1.71 -2.06 -0.13; O -2.08 1.17 -1.33; O -0.60 0.25 2.77; Zn -2.35 -0.71 -1.44; O 1.79 0.05 -2.61; O 2.66 0.84 1.50; O -0.05 2.85 1.63; O 1.18 -2.00 2.36; Zn -0.57 -2.90 -1.54; In 1.17 1.55 2.74; O -1.09 -1.46 -2.84", "trapped_electrons'_Kohn–Sham_level_eV": {"r²SCAN": -0.64, "HSE06": -1.24, "DD-PBE0": -2.02, "HISS": -1.77, "HSE06, relaxed": -1.26}, "formation_energy_eV": {"r²SCAN": 3.09, "HSE06": 2.79, "DD-PBE0": 2.83, "HISS": 3.14, "HSE06, relaxed": 2.79}}], "level_(+2/0)_from_the_conduction_edge_eV": {"r²SCAN": 0.63, "HSE06": 0.45, "DD-PBE0": 0.09, "HISS": 0.14, "HSE06, relaxed": 0.42}, "stable_charge_at_the_conduction_edge,_before_any_hop": {"r²SCAN": "+2", "HSE06": "+2", "DD-PBE0": "+2", "HISS": "+2", "HSE06, relaxed": "+2"}, "those_methods_agree_on_it": true, "levels_with_every_charge_at_the_chosen_site_eV": {"(+2/0)": {"r²SCAN": 0.28, "HSE06": 0.08, "DD-PBE0": -0.27, "HISS": -0.2, "HSE06, relaxed": 0.06}, "(+2/+1)": {"r²SCAN": 0.79, "HSE06": 0.66, "DD-PBE0": 0.32, "HISS": 0.46, "HSE06, relaxed": 0.63}, "(+1/0)": {"r²SCAN": -0.23, "HSE06": -0.49, "DD-PBE0": -0.86, "HISS": -0.85, "HSE06, relaxed": -0.52}}, "correlation_energy_U_there,_the_second_electron's_level_less_the_first's_eV": {"r²SCAN": -1.02, "HSE06": -1.14, "DD-PBE0": -1.18, "HISS": -1.31, "HSE06, relaxed": -1.15}, "notes": ["At charge +1, in r²SCAN, the highest filled level lies over the conduction edge or within 0.6 eV of it, so in a larger cell the band may take its electrons."], "note_on_the_runs": "A run of rough relaxations has up to four, with the time of all and the steps of the longest.", "run_times": ["rough r²SCAN relaxations of a search, in our DFT code, 28 runs (167 to 168 atoms): 48 to 475 s each on 8 vCPUs (AMD EPYC).", "relaxations with a learned potential, and not DFT, 2 runs (167 atoms): 3 to 8 s each on one shared H100.", "r²SCAN relaxation and single point, in our DFT code, 6 runs (167 to 168 atoms): 182 to 314 s each on 8 vCPUs (AMD EPYC).", "single points in HSE06, DD-PBE0, HISS, with the search for lower states, in our DFT code, 5 runs (167 to 168 atoms): 37 to 141 s each on one H200.", "HSE06 relaxation and single point, in our DFT code, 5 runs (167 to 168 atoms): 23 to 55 s each on one H200.", "rough r²SCAN relaxations of a search, in our DFT code (167 atoms): 241 s on 4 vCPUs (AMD EPYC).", "the molecule O₂ in each method, in our DFT code (2 atoms): 291 s on 8 vCPUs (AMD EPYC).", "r²SCAN force constants by finite differences, in our DFT code (168 atoms): 240 s on 8 vCPUs (AMD EPYC).", "single points in r²SCAN, HSE06, DD-PBE0, HISS, with the search for lower states, in our DFT code (168 atoms): 124 s on one H200.", "single points in HSE06, with the search for lower states, in our DFT code (168 atoms): 43 s on one H200."]}